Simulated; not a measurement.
{"formula": "CuInSeS", "space_group": "I2_12_12_1", "property": "relaxed structure and formation energy", "method": {"name": "r²SCAN", "program": "dft", "known_error": "On compounds other than oxides and halides in our tests, it missed measured formation enthalpies by 0.06 eV per atom and volumes by 1.6% on average. Its competing phases and elements may have used any of our builds. Put on one zero, their energies agreed within 0.13 meV per atom in nine of ten, but about one magnetic run in fifty ended in another state."}, "notes": ["A learned potential took the relaxation's first steps, and DFT finished it. No distortion of lower symmetry was looked for, except any that an order of spins or orbitals brings, so the crystal may be unstable against one.", "The hull is built from a list of measured and predicted phases of these elements, in the same method. Most of those were relaxed by a learned potential and then loosely by DFT, which in a few left the potential's cell as it was.", "In our tests the cohesive energies of 22 transition metals missed by 0.4 eV per atom on average, and a compound carries its elements' errors in proportion.", "Our list of phases has no other structure of this formula, so none was compared.", "The relaxed crystal is itself among the listed phases, one from the Materials Project.", "r²SCAN puts Cu's and Ag's filled d levels too high, so such a compound's gap is typically 0.6 to 1.1 eV too narrow, and can close."], "caution": "Some of these results are doubtful; see the notes after them.", "values": {"formation_energy_eV_per_atom": -0.595, "energy_above_hull_meV_per_atom": 5, "cohesive_energy_eV_per_atom": 3.54, "band_gap_eV": 0.2, "gap_is_direct": true, "least_direct_gap_eV": 0.2, "density_g_per_cm3": 5.26, "volume_Å3_per_atom": 22.83, "magnetic_order": "none", "dimensions_of_bonding": 3, "is_polar": false, "nearest_neighbours_Å": {"Cu–S": 2.29, "Cu–Se": 2.45, "In–S": 2.52}, "neighbours": {"Cu": "2 S at 2.29 Å and 2 Se at 2.45 Å [CuS₂Se₂ tetrahedron, angles 99 to 113°]", "In": "2 S at 2.52 Å and 2 Se at 2.60 Å [InS₂Se₂ tetrahedron]", "Se": "2 Cu at 2.45 Å and 2 In at 2.60 Å", "S": "2 Cu at 2.29 Å and 2 In at 2.52 Å"}, "shortest_distances_of_other_pairs_Å": {"Cu–Cu": 3.79, "Cu–In": 3.88, "In–In": 3.98}, "lowest_mixture_of_other_formulas": [{"formula": "CuInS2", "space_group": "I-42d", "share_of_atoms": 0.5, "formation_energy_eV_per_atom": -0.64, "structure_is_from": "the Materials Project"}, {"formula": "CuInSe2", "space_group": "I-42d", "share_of_atoms": 0.5, "formation_energy_eV_per_atom": -0.559, "structure_is_from": "the Materials Project"}], "energy_above_that_mixture_meV_per_atom": 5}, "measured": ["Measured on InCuSeS (alloy, I-42d): band gap 1.2 eV.", "Measured on CuInSSe (I-42d): band gap 1.25 eV (powder, diffuse reflectance)."], "structure": {"cell": {"a": 5.654, "b": 5.663, "c": 11.411}, "sites": [["Cu", "4c", 0, 0.25, 0.1399], ["In", "4c", 0, 0.25, 0.6274], ["Se", "4b", 0.25, 0.464, 0], ["S", "4a", 0.2276, 0, 0.25]], "relaxed_in": "r²SCAN", "before_relaxation": {"source": "a calculated one from the Materials Project", "space_group": "I2_12_12_1", "cell": {"a": 5.701, "b": 5.726, "c": 11.471}, "sites": [["Cu", "4c", 0, 0.25, 0.1355], ["In", "4c", 0, 0.25, 0.6302], ["Se", "4b", 0.25, 0.4662, 0], ["S", "4a", 0.2209, 0, 0.25]]}}, "notes_on_the_results": {"notes": ["With a gap as narrow as this crystal's, r²SCAN can put the wrong valley lowest, as it does in Ge.", "Through its 2 Se and 2 S, Cu shares corners with 4 Cu (Cu–S/Se–Cu 112 to 121°) and 8 In. Through its 2 Se and 2 S, In shares corners with 8 Cu and 4 In (In–S/Se–In 103 to 105°).", "The formation energy is relative to fcc Cu, tetragonal In, trigonal Se and orthorhombic S₈.", "No moments survive from a start with parallel spins.", "The band gap is direct, at Γ."]}, "run_times": {"relaxation_and_ground_state": ["The learned potential PET-MAD, first guess at the structure, which DFT may not use (8 atoms): 10 s on 4 vCPUs (AMD EPYC).", "r²SCAN single point, 5 runs (8 atoms): from 7 s (72 k-points, spin-polarised, light settings) to 21 s (256 k-points) on 4 vCPUs, summing to 69 s.", "r²SCAN relaxation (8 atoms, 96 k-points, 5 steps): 16 s on 4 vCPUs (Intel Xeon Platinum 8488C).", "r²SCAN single point with band energies, 2 runs (8 atoms, 128 k-points): 14 s (bands at 4 k-points) and 30 s (bands at 115 k-points) on 4 vCPUs (AMD EPYC).", "Together these used 9.3 vCPU-minutes."]}}